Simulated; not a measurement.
{"formula": "CoTi5N6", "space_group": "C2/m", "property": "electric field gradients and quadrupole couplings", "method": {"name": "r²SCAN", "program": "dft", "known_error": "In our tests on 74 crystals, none a known magnet or with a U, 83 quadrupole couplings lay typically 10% from the measured ones, but small ones can be far off, and in four salts with nearly degenerate d orbitals Fe's Mössbauer splittings were mostly 1.6 to 3 times too large."}, "notes": ["The gradients are for atoms at rest. Vzz is the tensor's principal value of largest size. A coupling is the size of eQVzz/h, for the isotope's tabulated quadrupole moment Q (Stone, IAEA, INDC(NDS)-0833, 2021). A site's number counts its element's sites in the structure's order.", "The gradients are those of the magnetic state, whose order, uneven filling of the orbitals or slight distortion can give a site a gradient or an asymmetry that the structure's symmetry forbids. Where it makes a site's atoms differ, the largest is given. An NQR line leaves out the hyperfine field of that order, which would split it.", "The remaining notes are on the crystal's structure and ground state.", "r²SCAN can give a metal moments that are too large, or that the real one lacks, and can choose the wrong order.", "r²SCAN puts the magnetic metals Cr, Fe and Co too low in energy beside many of their compounds, so this crystal's energy above the hull may be too high."], "caution": "The crystal's structure or ground state is in some doubt; see the notes after the results.", "structure": {"cell": {"a": 5.174, "b": 8.982, "c": 5.164, "beta": 109.46}, "sites": [["Co", "2a", 0, 0, 0], ["Ti", "2d", 0, 0.5, 0.5], ["Ti", "4g", 0, 0.3352, 0], ["Ti", "4h", 0, 0.1598, 0.5], ["N", "4i", 0.2556, 0, 0.7488], ["N", "8j", 0.2441, 0.3291, 0.7441]], "relaxed_in": "r²SCAN", "starting_structure": "a calculated one from the Alexandria database"}, "values": {"sites": {"Co": {"Vzz_1e21_V_per_m2": 2.87, "asymmetry": 0.21, "Vzz_axis": "towards a neighbouring N", "isotope": "59Co", "quadrupole_coupling_size_MHz": 29.2, "highest_NQR_line_MHz": 6.22}, "Ti1": {"Vzz_1e21_V_per_m2": -2.52, "asymmetry": 0.05, "isotope": "49Ti", "quadrupole_coupling_size_MHz": 15.1, "highest_NQR_line_MHz": 3.23}, "Ti2": {"Vzz_1e21_V_per_m2": 0.42, "asymmetry": 0.64, "isotope": "49Ti", "quadrupole_coupling_size_MHz": 2.51, "highest_NQR_line_MHz": 0.515}, "Ti3": {"Vzz_1e21_V_per_m2": 1.71, "asymmetry": 0.27, "isotope": "49Ti", "quadrupole_coupling_size_MHz": 10.2, "highest_NQR_line_MHz": 2.17}, "N1": {"Vzz_1e21_V_per_m2": 1.17, "asymmetry": 0.35, "isotope": "14N", "quadrupole_coupling_size_MHz": 0.578, "highest_NQR_line_MHz": 0.484}, "N2": {"Vzz_1e21_V_per_m2": 0.84, "asymmetry": 0.29, "isotope": "14N", "quadrupole_coupling_size_MHz": 0.416, "highest_NQR_line_MHz": 0.342}}}, "ground_state": {"method": "r²SCAN", "program": "dft", "energy_above_hull_meV_per_atom": 46, "magnetic_order": "antiferromagnetic", "kind_of_order_is_decided_in_this_method": false}, "notes_on_the_results": {"notes": ["By Löwdin's projections, Co's d orbitals hold 7.58 electrons, and dxy + dx²−y² − (dxz + dyz)/2 − dz² is +0.11, with z along the axis of Vzz. These counts move charge from anions to cations, so they compare only between sites with like neighbours, and to about 0.03 electron. A positive imbalance makes Vzz more positive, but uneven p orbitals, which aren't counted, often outweigh it.", "At Ti1, Ti2, Ti3, N1 and N2, a coarser mesh of k-points may change the gradient by up to a quarter, or by 0.04 × 10²¹ V/m² where it is small.", "The remaining notes are on the crystal's structure and ground state.", "The magnetic order is undecided, since the lowest states are too close to rank with confidence."]}, "run_times": {"this_property": ["r²SCAN single point with electric field gradients, 2 runs (24 atoms, spin-polarised): 32 s (384 k-points) and 92 s (936 k-points) on 16 vCPUs (AMD EPYC).", "r²SCAN single point (24 atoms, 450 k-points, spin-polarised): 61 s on 16 vCPUs (AMD EPYC).", "Together these used 49 vCPU-minutes."]}}